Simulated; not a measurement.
{"formula": "Er2Mo2C3", "space_group": "C2/m", "property": "relaxed structure and formation energy", "method": {"name": "r²SCAN", "program": "our DFT code", "known_error": "On compounds of trivalent lanthanides with 4f in the core in our tests, it missed measured volumes by 1.5% and five formation enthalpies by 0.1 eV per atom on average. Its competing phases and elements may have used any of our builds. Put on one zero, their energies agreed within 0.13 meV per atom in nine of ten, but about one magnetic run in fifty ended in another state."}, "notes": ["A learned potential took the relaxation's first steps, and DFT finished it. No distortion of lower symmetry was looked for, except any that an order of spins or orbitals brings, so the crystal may be unstable against one.", "The hull is built from a list of measured and predicted phases of these elements, in the same method. Most of those were relaxed by a learned potential and then loosely by DFT, which in a few left the potential's cell as it was.", "The states at the Fermi level are averaged over about 0.1 eV.", "A label such as C1 counts that element's sites, in the structure's order.", "Er is calculated as trivalent, with its 4f electrons held in the core, so their moment and levels are left out. Its PAW file is pslibrary's, regenerated with an added f projector that was set by agreement with VASP.", "Holding 4f in the core leaves false steps in formation energy from one lanthanide to the next. The energy above the hull mostly cancels these steps. A frozen 4f shell overstates the lanthanides' contraction."], "structure": {"cell": {"a": 11.602, "b": 3.315, "c": 5.666, "beta": 111.92}, "sites": [["Er", "4i", 0.3894, 0, 0.1738], ["Mo", "4i", 0.1566, 0, 0.3265], ["C", "2a", 0, 0, 0], ["C", "4i", 0.2481, 0, 0.735]], "relaxed_in": "r²SCAN", "before_relaxation": {"source": "a measured one from the Crystallography Open Database", "space_group": "C2/m", "cell": {"a": 11.559, "b": 3.309, "c": 5.637, "beta": 111.28}, "sites": [["Er", "4i", 0.3896, 0, 0.1722], ["Mo", "4i", 0.1516, 0, 0.3278], ["C", "2a", 0, 0, 0], ["C", "4i", 0.2489, 0, 0.7382]]}}, "values": {"formation_energy_eV_per_atom": -0.497, "energy_above_hull_meV_per_atom": 0, "band_gap_eV": 0.0, "states_at_fermi_level_per_eV_per_atom": 0.22, "unenhanced_sommerfeld_coefficient_mJ_per_K2_per_mol_of_atoms": 0.51, "density_g_per_cm3": 9.24, "volume_Å3_per_atom": 14.44, "magnetic_order_without_4f_moments": "none", "dimensions_of_bonding": 3, "is_polar": false, "nearest_neighbours_Å": {"Mo–C": 2.05, "Er–C": 2.41}, "neighbours": {"Er": "5 C (1 at 2.41, 2 at 2.48 and 2 at 2.51 Å), 7 Mo at 3.13 to 3.49 Å and 5 Er (2 at 3.31, 2 at 3.51 and 1 at 3.63 Å)", "Mo": "4 C (1 at 2.05, 2 at 2.09 and 1 at 2.16 Å), 4 Mo (2 at 2.85 and 2 at 3.31 Å) and 7 Er at 3.13 to 3.49 Å", "C1": "2 Mo at 2.05 Å (180° apart) and 4 Er at 2.51 Å", "C2": "3 Mo (2 at 2.09 and 1 at 2.16 Å) and 3 Er (1 at 2.41 and 2 at 2.48 Å)"}, "lowest_mixture_of_other_formulas": [{"formula": "Er5Mo2C7", "space_group": "Cmmm", "share_of_atoms": 0.8, "formation_energy_eV_per_atom": -0.533, "structure_is_by_analogy": true}, {"formula": "Mo", "share_of_atoms": 0.114}, {"formula": "Mo2C", "space_group": "Pbcn", "share_of_atoms": 0.086, "formation_energy_eV_per_atom": -0.132, "structure_is_from": "the Materials Project"}], "energy_above_that_mixture_meV_per_atom": -59}, "measured": ["Measured at an unlisted temperature: a = 11.559 Å, b = 3.309 Å, c = 5.637 Å and β = 111.28° (Reehuis et al., Journal of Magnetism and Magnetic Materials 195, 657, 1999; COD 1521829). The relaxed volume is 0.6% larger. In the measured cell, the relaxed fractional coordinates put every atom within 0.07 Å of its measured place.", "Measured: volume 14.35 Å³/atom (diffraction)."], "notes_on_the_results": {"notes": ["Through its 5 C, Er shares edges with 5 Er and 3 Mo, and corners with 2 Er (Er–C–Er 180°) and 7 Mo. Through its 4 C, Mo shares edges with 3 Er and 2 Mo, and corners with 7 Er and 3 Mo (Mo–C–Mo 105 to 180°).", "The formation energy is relative to hcp Er (taken without spin, though weak 5d moments would lower that metal by about 20 meV per atom in r²SCAN with 4f frozen), bcc Mo and graphite.", "Learned potentials relaxed some other structures of this formula and put them higher, and DFT didn't calculate them, so one may still be lower. Of those with another symmetry than this one, the nearest is in space group P2_1/c, and is estimated to lie about 80 meV per atom higher.", "The relaxed crystal is itself among the listed phases, one from the Materials Project, and the Materials Project or the COD lists a sample in its space group.", "No lower state came from starting with parallel spins.", "Its electrons could fill whole bands, but these overlap the next by at least 1.19 eV."]}, "run_times": {"relaxation_and_ground_state": ["Our DFT code, r²SCAN single point, 4 runs (7 atoms): from 11 s (384 k-points, light settings) to 18 s (384 k-points, spin-polarised, light settings) on 4 vCPUs (AMD EPYC), summing to 55 s.", "Our DFT code, r²SCAN single point (7 atoms, 972 k-points): 9 s on 16 vCPUs (AMD EPYC).", "Our DFT code, r²SCAN relaxation (7 atoms, 432 k-points, 5 steps): 8 s on 16 vCPUs (AMD EPYC).", "Our DFT code, r²SCAN single point with band energies (7 atoms, 432 k-points, bands at 594 k-points): 11 s on 16 vCPUs (AMD EPYC).", "Together these used 11 vCPU-minutes."]}}